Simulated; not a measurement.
{"formula": "CaF2", "space_group": "Fm-3m", "property": "phonon spectrum", "method": {"name": "harmonic phonons by finite displacements in r²SCAN", "program": "The DFT code for the forces and phonopy 4.13 for the interpolation, with our own scripts for the force constants and sums", "known_error": "In our tests of r²SCAN on insulators without moments, the highest optical frequency at Γ, without any longitudinal shift, was typically 1.3% from the measured one (91 crystals) and the entropy at 298 K 1.2% (62), with nine in ten within about 6 and 4%, but one soft polar mode was 30% too low."}, "notes": ["The force constants are from frozen waves at 16 distinct wavevectors, on a superlattice that is at least 23 Å across.", "The LO–TO splitting is from Born charges and ε∞ found by perturbation theory with r²SCAN.", "The optical frequencies at Γ are without the shift of the longitudinal modes.", "The sums over the modes are given whether or not the crystal survives to each temperature, and leave out anharmonicity and thermal expansion.", "An instability between the calculated wavevectors could be missed, as could a weak one to a uniform strain.", "The Debye temperature is that of a Debye spectrum with the same mean frequency, and can lie far from the usual one, which rests on the sound waves.", "The dispersion's lines are in the reciprocal axes of the conventional cell, and run from Γ up to the wave that doubles the primitive cell. A point with * is interpolated, which is least sure for the lowest branches, and can make a real mode imaginary. At ζ = 0 the longitudinal modes have their shift for that direction.", "The remaining notes are on the crystal's structure and ground state.", "The gap of a halide in r²SCAN is typically 25 to 35% too narrow, by our tests."], "caution": "The crystal's structure or ground state is in some doubt; see the notes after the results.", "values": {"has_imaginary_modes": false, "highest_frequency_cm-1": 476, "optical_frequencies_at_gamma_cm-1": [262, 262, 262, 328, 328, 328], "highest_longitudinal_frequency_at_gamma_cm-1": 476, "frequencies_at_zone_boundary_cm-1": {"X": [143, 185, 185, 194, 194, 324, 339, 339, 396], "L": [145, 145, 260, 282, 282, 286, 286, 338, 352]}, "dispersion_cm-1": {"(ζ, 0, 0)": {"ζ = 0": [0, 0, 0, 262, 262, 328, 328, 328, 476], "ζ = 1/4*": [51, 51, 110, 258, 258, 311, 330, 330, 469], "ζ = 1/2*": [101, 101, 208, 245, 245, 260, 333, 333, 450], "ζ = 3/4*": [148, 148, 188, 222, 222, 285, 337, 337, 419], "ζ = 1": [143, 185, 185, 194, 194, 324, 339, 339, 396]}, "(ζ, ζ, 0)": {"ζ = 0": [0, 0, 0, 262, 262, 328, 328, 328, 476], "ζ = 1/4*": [73, 89, 139, 254, 271, 312, 314, 331, 453], "ζ = 1/2*": [142, 151, 240, 249, 268, 270, 296, 340, 396], "ζ = 3/4*": [154, 183, 213, 214, 241, 292, 326, 335, 384], "ζ = 1": [143, 185, 185, 194, 194, 324, 339, 339, 396]}, "(ζ, ζ, ζ)": {"ζ = 0": [0, 0, 0, 262, 262, 328, 328, 328, 476], "ζ = 1/8*": [53, 53, 86, 263, 263, 324, 324, 325, 466], "ζ = 1/4*": [99, 99, 167, 266, 266, 314, 314, 316, 439], "ζ = 3/8*": [132, 132, 234, 272, 272, 300, 300, 315, 396], "ζ = 1/2": [145, 145, 260, 282, 282, 286, 286, 338, 352]}}, "density_of_states": {"bin_width_cm-1": 25, "percent_of_modes": [0, 0, 1, 1, 3, 5, 10, 7, 6, 11, 12, 12, 8, 12, 2, 5, 2, 2, 1, 0]}, "mean_frequency_cm-1": 259, "mean_frequency_by_element_cm-1": {"Ca": 230, "F": 273}, "debye_temperature_of_the_mean_frequency_K": 497, "widest_gap_cm-1": 0, "zero_point_energy_meV_per_atom": 48.2, "vibrational_free_energy_meV_per_atom": {"50 K": 48, "100 K": 47, "200 K": 37, "298 K": 18, "600 K": -81, "1000 K": -270}, "vibrational_entropy_J_per_K_mol_atoms": {"50 K": 0.8, "100 K": 4.5, "200 K": 14.5, "298 K": 22.6, "600 K": 38.8, "1000 K": 51.3}, "isochoric_heat_capacity_J_per_K_mol_atoms": {"50 K": 2.3, "100 K": 9.6, "200 K": 18.6, "298 K": 21.7, "600 K": 24.1, "1000 K": 24.6}, "isochoric_specific_heat_at_298_K_J_per_g_K": 0.835, "mean_on_site_force_constant_N_per_m": {"Ca": 141, "F": 91}, "rms_displacement_along_one_axis_at_298_K_Å": {"Ca": 0.079, "F": 0.094}, "rms_displacement_along_one_axis_at_0_K_Å": {"Ca": 0.046, "F": 0.061}}, "measured": ["The measured heat capacity is 22.9 J/(K·mol of atoms), at 300 K (quoted by Nath et al., arXiv:1603.06924, 2016).", "The measured standard entropy is 22.83 J/(K·mol of atoms), at 298 K, from a thermochemical table (quoted by the CRC Handbook of Chemistry and Physics, 2000).", "A measured heat capacity is at constant pressure, and so tends to lie above one at constant volume. It also includes any share of the spins and of the conduction electrons.", "A measured entropy includes any share of the spins and of the conduction electrons, and what expansion adds, which a value at a fixed volume leaves out.", "Measured: Debye temperature 474 K (from Debye-type fit to thermal expansion).", "Measured: Debye temperature 470 K (fluorite).", "Measured: Debye temperature 474 K (representative value).", "Measured: heat capacity 68.7 J/(mol K), or 22.9 J/(K·mol of atoms) (300 K).", "Measured: heat capacity 66.6 J/(mol K).", "Measured: heat capacity 68.7 J/(mol K).", "Measured: highest zone-centre phonon 320 cm⁻¹ (fluorite, Raman spectroscopy).", "Measured: highest zone-centre phonon 323 cm⁻¹ (fluorite, single crystal, 300 K, Raman spectroscopy).", "Measured: standard entropy 68.9 J/(mol K) (fluorite, 298.15 K).", "Measured: standard entropy 68.87 J/(mol K) (fluorite, 298.15 K).", "Measured: standard entropy 68.87 J/(mol K) (fluorite, 298 K).", "Measured: zone-centre LO phonon 463 cm⁻¹ (infrared absorption).", "Measured: zone-centre LO phonon 473 cm⁻¹ (fluorite)."], "structure": {"cell": {"a": 5.439}, "sites": [["Ca", "4a", 0, 0, 0], ["F", "8c", 0.25, 0.25, 0.25]], "relaxed_in": "r²SCAN", "starting_structure": "a measured one from the Crystallography Open Database"}, "ground_state": {"method": "r²SCAN", "program": "dft", "energy_above_hull_meV_per_atom": 0, "magnetic_order": "none"}, "notes_on_the_results": {"notes": ["The zone's boundary is listed only where a wave doubles the cell. The softest mode there has 100% of its kinetic energy on F, and moves the atoms mostly along the wavevector. F moves furthest.", "The spectrum has no gap wider than 6 cm⁻¹.", "The remaining notes are on the crystal's structure and ground state.", "Only estimates put some other structures of this formula higher, so one may still be lower. They rest partly on a stored DFT result in the DFT code's r²SCAN+rVV10, shifted by a fit to the scale of the DFT code's r²SCAN, and partly on a structure that a learned potential relaxed, and DFT didn't."]}, "run_times": {"this_property": ["r²SCAN single point, 41 runs: from 2 s (3 atoms, 6×6×6 k-mesh) to 32 s (18 atoms, 36 k-points) on 4 vCPUs, summing to 14 min.", "r²SCAN DFPT permittivity and Born charges with their ground state (3 atoms, 6×6×6 k-mesh): 3 s on 4 vCPUs (Intel Xeon).", "phonopy, phonon spectrum and thermal properties from given force constants (3 atoms): 6 s on 4 vCPUs (AMD EPYC).", "phonopy, phonon density of states from given force constants (3 atoms): 6 s on 4 vCPUs (AMD EPYC).", "phonopy, phonon dispersion from given force constants (3 atoms): 7 s on 4 vCPUs (AMD EPYC).", "Together these used 56 vCPU-minutes."]}}